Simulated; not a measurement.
{"formula": "TiIrPdCu", "space_group": "F-43m", "property": "optical response and colour of a metal", "method": {"name": "r²SCAN", "program": "dft", "known_error": "In our tests on 21 metals, its reflectance near 633 nm missed the measured one by 4 percentage points in the median, but by 19 to 28 in copper, TiN and AuAl₂, and in an earlier test by 38 in VN."}, "notes": ["The spectrum is that of independent particles, without local fields or spin–orbit coupling. The free electrons' damping isn't calculated, but taken as 0.1 eV. The transitions between bands are smeared by 0.1 eV, and their lifetimes, which would smooth peaks and dips, are left out.", "A reflectance is a flat surface's at normal incidence, and the colour is that of its mirror reflection in daylight. They and ε are means over polarisations. The film is free-standing and has that mean ε, and the sunlight is AM1.5G. The sphere is far smaller than the wavelength, and a value for a range is a mean over photon energy. The dip is the lowest clear local minimum from 390 to 750 nm, and its place is only rough.", "r²SCAN puts the filled d bands of Cu too high, so any transitions from them begin too low, in a true metal by some tenths of an eV.", "The lowest plasmon is taken as the first energy at which ε₁ rises through zero with an ε₂ under 2, or under 5 if that zero is sharp. The strongest peak of energy loss can lie far higher. Over 8 eV ε₁ often grazes zero, so the plasmon can be many eV wide, and another zero could have counted. Its energy hasn't been tested against measurement."], "values": {"unscreened_plasma_energy_of_free_electrons_eV": 3.35, "lowest_plasmon_eV": 12.83, "interband_onset_eV": null, "reflectance_percent": {"450 nm": 57, "550 nm": 50, "633 nm": 52, "650 nm": 53}, "permittivity_at_633_nm": {"ε1": 2.8, "ε2": 21}, "dip_in_reflectance": {"wavelength_nm": 580, "reflectance_percent": 49}, "interband_ε2": {"0.5 eV": 86, "0.75 eV": 67, "1 eV": 56, "1.25 eV": 45, "1.5 eV": 30, "2 eV": 20, "3 eV": 22, "5 eV": 8.4}, "colour_CIELAB": {"L*": 77, "a*": 1, "b*": -7, "C*": 7}, "sunlight_absorbed_by_an_opaque_piece_percent": 39, "daylight_through_a_10_nm_film_percent": 20, "absorption_of_a_small_sphere_in_water_um2_per_um3": {"400 to 700 nm": 10, "700 to 1350 nm": 4.3}, "mean_interband_ε2_from_800_to_2500_nm": 55}, "structure": {"cell": {"a": 6.067}, "sites": [["Ti", "4a", 0, 0, 0], ["Ir", "4c", 0.25, 0.25, 0.25], ["Pd", "4d", 0.75, 0.75, 0.75], ["Cu", "4b", 0.5, 0.5, 0.5]], "relaxed_in": "r²SCAN", "starting_structure": "a calculated one from the Alexandria database"}, "ground_state": {"method": "r²SCAN", "program": "dft", "energy_above_hull_meV_per_atom": 71, "magnetic_order": "none"}, "notes_on_the_results": {"notes": ["The mean ε₁ first rises through zero at 0.53 eV, but with an ε₂ of 89 that is too damped to count as a plasmon. The lowest zero that is sharp, or has little loss, is the plasmon at 12.83 eV.", "Up to 8 eV, the mean ε₂ of the transitions between bands has local peaks of 32 at 2.5 eV and 34 at 3.2 eV. It is already over 1 at 0.3 eV, the lowest energy that is looked at, so no onset is given. A clear window, in which it stays under 1 just above the plasmon, is looked for only where the plasmon lies under 5 eV.", "Between 0.5 and 5 eV, a small sphere of it in water absorbs with its most prominent peak at 3.02 eV, where its cross-section for each volume is 15 μm² per μm³ and ε is 0.74 + 21i. By 5 eV that cross-section has risen further, to 64. The sphere's plasmon needs ε₁ near −3.5 and a small ε₂."]}, "run_times": {"this_property": ["r²SCAN single point with independent-particle optics (4 atoms, 1,024 k-points, 68 bands, k·p interpolation between the k-points): 35 s on 4 vCPUs (Intel Xeon)."]}}